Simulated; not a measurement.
{"formula": "SrPd2As2", "space_group": "I4/mmm", "property": "surface energy and work function", "of": {"face": "(1 0 1)", "termination": "As, with Pd at 0.51 Å beneath it as cut"}, "method": {"name": "r²SCAN on a slab", "program": "dft", "known_error": "In our r²SCAN tests, work functions were 0.2 eV too low on average and up to 0.7 (37 faces of 16 crystals), and five elements' mean surface energies within 21% of measurement; compounds' are untested."}, "notes": ["The surface stress is rough: in our test on one face of a metal, it went from 0.8 to 1.9 N/m with the mesh and the thickness.", "The cut breaks 16.3 Sr–As (3.36 Å), 8.1 Pd–As (2.55 Å), 8.1 Pd–Pd (3.11 Å) and 4.1 As–As (2.54 Å) bonds per nm², for the two new faces together.", "The slab is bare and stoichiometric. A learned potential (PET-OMat) chose its cut and starting positions, from which r²SCAN relaxed it. A reconstruction may have been missed, and no other thickness was tried."], "structure": {"cell": {"a": 4.395, "c": 10.291}, "sites": [["Sr", "2a", 0, 0, 0], ["Pd", "4d", 0, 0.5, 0.25], ["As", "4e", 0, 0, 0.3766]], "relaxed_in": "r²SCAN", "starting_structure": "a calculated one from the Materials Project", "slab": {"atoms": 20, "thickness_A": 16.2, "surface_cell": {"a": 4.4, "b": 6.01, "gamma": 111.4}}}, "values": {"surface_energy_J_per_m2": 0.82, "work_function_eV": 4.6, "tensile_surface_stress_averaged_over_directions_N_per_m": 0.6, "outer_atoms_move_out_from_slab_middle_A": {"As": 0.05}}, "ground_state": {"method": "r²SCAN", "program": "dft", "energy_above_hull_meV_per_atom": 1, "magnetic_order": "none"}, "notes_on_the_results": {"notes": ["Another cut of this face gives 0.83 J/m²."]}, "run_times": {"this_property": ["The learned potential PET-OMat, first guess at the structure, which DFT may not use (5 atoms): 8 s on 4 vCPUs (Intel Xeon).", "The learned potential PET-OMat, screening and relaxations of candidate slabs, 3 runs (at most 112 atoms): from 46 s (1 face) to 3.5 min (13 faces) on 16 vCPUs (AMD EPYC), summing to 5.2 min.", "r²SCAN relaxation in a fixed cell, 5 runs (cell with vacuum): from 20 s (15 atoms, 81 k-points, 5 steps) to 89 s (30 atoms, 45 k-points, 6 steps) on 16 vCPUs (AMD EPYC), summing to 4.5 min.", "r²SCAN single point, 6 runs: from 25 s (10 atoms, 1,183 k-points) to 1.9 min (40 atoms, 63 k-points, cell with vacuum) on 16 vCPUs (AMD EPYC), summing to 6.2 min.", "r²SCAN single point, 4 runs: from 22 s (5 atoms, 13×13×13 k-mesh) to 85 s (15 atoms, 169 k-points, cell with vacuum) on 4 vCPUs (AMD EPYC), summing to 4.0 min.", "Together these used 4.5 vCPU-hours.", "These runs were for 5 cuts of its faces together."]}}